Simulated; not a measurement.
{"formula": "MgRh6Ga5", "space_group": "Immm", "property": "plasma frequency and Fermi velocity", "method": {"name": "r²SCAN", "program": "The DFT code and BoltzTraP2 26.3.1", "known_error": "In our tests on 28 metals, its plasma frequencies missed the measured ones by 13% in the median and were mostly too high, most of all in the magnets Fe and FeSn, at 1.7 and 2.6 times the measured."}, "notes": ["BoltzTraP2 interpolated the bands from 4232 irreducible k-points. The sums over the Fermi surface are at 300 K, without spin–orbit coupling. The plasma frequency is Drude's, unscreened. All electrons are taken to have one mean free path λ, which isn't calculated. Correlations that make electrons heavier are left out."], "values": {"plasma_frequency_eV": 4.31, "rms_fermi_velocity_1e5_m_per_s": 7.92, "resistivity_times_mean_free_path_1e-16_ohm_m2": 23.2, "lowest_plasma_frequency_eV": 4.04, "highest_plasma_frequency_eV": 4.69, "resistivity_times_mean_free_path_along_best_axis_1e-16_ohm_m2": 20.4, "resistivity_times_mean_free_path_along_worst_axis_1e-16_ohm_m2": 25.4}, "structure": {"cell": {"a": 4.253, "b": 6.026, "c": 12.75}, "sites": [["Mg", "2a", 0, 0, 0], ["Rh", "4h", 0, 0.2398, 0.5], ["Rh", "8l", 0, 0.255, 0.1703], ["Ga", "2d", 0.5, 0, 0.5], ["Ga", "4i", 0, 0, 0.3318], ["Ga", "4j", 0.5, 0, 0.1605]], "relaxed_in": "r²SCAN", "starting_structure": "a calculated one from the Alexandria database"}, "ground_state": {"method": "r²SCAN", "program": "dft", "energy_above_hull_meV_per_atom": 0, "magnetic_order": "none"}, "notes_on_the_results": {"notes": ["The plasma frequency is 4.69 eV along a, 4.19 along b and 4.04 along c, with a root mean square of 4.31. On their own k-mesh, these sums have 0.15 states per eV and atom at the Fermi level.", "The resistivity times λ is 20.4 × 10⁻¹⁶ Ω m² along a, 24.3 along b and 25.4 along c, with a harmonic mean of 23.2."]}, "run_times": {"this_property": ["r²SCAN single point with band energies, 13 runs (12 atoms, 243 k-points): from 11 s (bands at 93 k-points) to 32 s (bands at 1,058 k-points) on 16 vCPUs, summing to 5.1 min.", "BoltzTraP2, band interpolation and Boltzmann transport, 4 runs (12 atoms, 6 bands): from 11 s (93 irreducible k-points) to 24 s (1,455 irreducible k-points) on 4 vCPUs (Intel Xeon), summing to 61 s.", "BoltzTraP2, band interpolation and Boltzmann transport (12 atoms, 6 bands, 4,232 irreducible k-points): 56 s on 32 vCPUs (Intel Xeon).", "Together these used 1.9 vCPU-hours."]}}